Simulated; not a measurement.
{"formula": "CaFeAl9", "space_group": "P6_3/mmc", "property": "orbital make-up of the electronic states", "method": {"name": "r²SCAN, with Löwdin's projections of the states", "program": "our DFT code", "known_error": "In our tests on 61 crystals, our DFT code and VASP agreed within 0.05 eV on a centre and 1 point on a share nine times in ten, but another choice of orbitals often changes a share by 10 to 60% of itself, and typically moves a centre by 0.1 eV, or by 0.3 for an early metal's d and 0.7 for a metal's p."}, "notes": ["Our DFT code projects the states on free atoms' orbitals, made orthogonal by Löwdin's method, and our own script averages over energy, so counts and shares are approximate.", "A shell's centre is the mean energy of the middle 80% of its filled states, over all its element's atoms, and its marks are the means around their 10% and 90% points. Its count includes its share of the bonds, so a formally empty shell has one too.", "Energies are from the Fermi level, and states are counted down to −12 eV, or −17 for Al 3p. A shell may have gaps between its marks, so its centre is a mean and needn't be a level. Weight in a distant band can pull a mark far out, and the centre too.", "Densities of states are of both spins, and are converged to about 5%, except beside narrow peaks and in dips. Those at the Fermi level are averaged over about 0.1 eV, so beside a steep edge they take in its tail.", "The rest of the states lies in shells that aren't named, such as most elements' outer s, or in no orbital, as between the atoms. Most metals' empty p shells aren't projected on, so their neighbours' counts and shares take in part of that weight.", "The empty d shell of Ca is projected on for the shares, and not for the counts.", "The d shell of Ca is wide enough to take in part of the neighbours' states, so its weight at the Fermi level can be too high.", "The remaining notes are on the crystal's structure and ground state.", "r²SCAN puts the magnetic metals Cr, Fe and Co too low in energy beside many of their compounds, so one that has been made can seem unstable, most of all where that element is among its competing phases."], "values": {"filled_shells": {"Fe 3d": {"electrons_per_atom": 7.3, "centre_eV": -1.59, "lower_mark_eV": -3.4, "upper_mark_eV": -0.5}, "Al 3p": {"electrons_per_atom": 2.2, "centre_eV": -3.68, "lower_mark_eV": -8.0, "upper_mark_eV": -0.7}}, "states_at_the_fermi_level_per_eV_per_atom": 0.29, "mean_states_per_eV_per_atom_in_ranges_from_the_fermi_level": {"−1.5 to 0 eV": 0.56, "−0.3 to 0 eV": 0.4, "0 to 0.3 eV": 0.31, "0 to 1.5 eV": 0.39}, "shares_at_the_fermi_level_percent": {"Al 3p": 63, "Fe 3d": 14, "Ca 3d": 4, "the rest": 19}, "states_at_the_fermi_level_per_eV_per_atom_of_its_element": {"Ca 3d": 0.14, "Fe 3d": 0.45, "Al 3p": 0.23}}, "structure": {"cell": {"a": 7.414, "c": 8.078}, "sites": [["Ca", "2b", 0, 0, 0.25], ["Fe", "2c", "1/3", "2/3", 0.25], ["Al", "6h", 0.5233, 0.0466, 0.25], ["Al", "12k", 0.2096, 0.4192, 0.0217]], "relaxed_in": "r²SCAN", "starting_structure": "a guess, made by putting other elements into another crystal's structure, and relaxing or resizing it with learned potentials"}, "ground_state": {"method": "r²SCAN", "program": "our DFT code", "energy_above_hull_meV_per_atom": 15, "magnetic_order": "none"}, "notes_on_the_results": {"notes": ["Within 1.5 eV of the Fermi level the density of states, per eV and atom and averaged over about 0.1 eV, is highest (0.74) at −1.05 eV. Within 1.5 eV of the Fermi level it is lowest (0.28) at +0.05 eV."]}, "run_times": {"this_property": ["Our DFT code, r²SCAN single point with density of states, 2 runs (22 atoms, 180 k-points, 800-point k-mesh for the density of states): 19 to 22 s each on 16 vCPUs (AMD EPYC).", "Of these, the runs added for the analysis of the shells (methods run: r²SCAN) used 5.1 vCPU-minutes.", "Of these, the runs added for the analysis of the Fermi level (methods run: r²SCAN) used 5.9 vCPU-minutes.", "A calculation may also rest on runs that weren't added for it."]}}